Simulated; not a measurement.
{"formula": "La2MgCBi", "space_group": "P4/mmm", "property": "relaxed structure and formation energy", "method": {"name": "r²SCAN+rVV10", "program": "our DFT code"}, "notes": ["A learned potential took the relaxation's first steps, and DFT finished it. No distortion of lower symmetry was looked for, except any that an order of spins or orbitals brings, so the crystal may be unstable against one.", "The values with spin–orbit coupling rest on a further run, with no atom moved. All the others leave it out. In our tests on six compounds, our DFT code and VASP differed by 0.01 eV per atom on average in the coupling's effect on the formation energy.", "The hull is built from a list of measured and predicted phases of these elements, in the same method. Most of those were relaxed by a learned potential and then loosely by DFT, which in a few left the potential's cell as it was.", "Without spin–orbit coupling, which lowers free atoms of Tl, Pb, Bi and Po, the cohesive energy is too high.", "The states at the Fermi level are averaged over about 0.1 eV.", "Our list of phases has no other structure of this formula, so none was compared."], "values": {"formation_energy_eV_per_atom": -0.574, "energy_above_hull_meV_per_atom": 95, "cohesive_energy_eV_per_atom": 4.68, "band_gap_eV": 0.0, "states_at_fermi_level_per_eV_per_atom": 0.37, "unenhanced_sommerfeld_coefficient_mJ_per_K2_per_mol_of_atoms": 0.88, "density_g_per_cm3": 6.9, "volume_Å3_per_atom": 25.19, "magnetic_order": "none", "formation_energy_with_spin_orbit_eV_per_atom": -0.563, "band_gap_with_spin_orbit_eV": 0.0, "states_at_fermi_level_with_spin_orbit_per_eV_per_atom": 0.38, "dimensions_of_bonding": 3, "is_polar": false, "nearest_neighbours_Å": {"Mg–C": 2.22, "La–C": 2.66, "La–Bi": 3.47}, "neighbours": {"La": "2 C at 2.66 Å (180° apart), 4 Mg at 3.47 Å, 4 Bi at 3.47 Å and 4 La at 3.76 Å", "Mg": "2 C at 2.22 Å (180° apart), 8 La at 3.47 Å and 4 Bi at 3.76 Å", "C": "2 Mg at 2.22 Å (180° apart) and 4 La at 2.66 Å [CMg₂La₄ octahedron]", "Bi": "8 La at 3.47 Å and 4 Mg at 3.76 Å [cuboctahedron]"}, "lowest_mixture_of_other_formulas": [{"formula": "LaBi", "space_group": "Fm-3m", "share_of_atoms": 0.362, "formation_energy_eV_per_atom": -1.305, "structure_is_from": "the Materials Project"}, {"formula": "La4C7", "space_group": "P2_1/c", "share_of_atoms": 0.314, "formation_energy_eV_per_atom": -0.332, "structure_is_by_analogy": true}, {"formula": "LaMg3", "space_group": "Fm-3m", "share_of_atoms": 0.267, "formation_energy_eV_per_atom": -0.147, "structure_is_from": "the Materials Project"}, {"formula": "La2Bi", "space_group": "I4/mmm", "share_of_atoms": 0.057, "formation_energy_eV_per_atom": -0.93, "structure_is_from": "the Materials Project"}], "energy_above_that_mixture_meV_per_atom": 95}, "structure": {"cell": {"a": 5.324, "c": 4.443}, "sites": [["La", "2e", 0, 0.5, 0.5], ["Mg", "1a", 0, 0, 0], ["C", "1b", 0, 0, 0.5], ["Bi", "1c", 0.5, 0.5, 0]], "relaxed_in": "r²SCAN+rVV10", "before_relaxation": {"source": "a calculated one from the Alexandria database", "space_group": "P4/mmm", "cell": {"a": 5.332, "c": 4.489}, "sites": [["La", "2e", 0, 0.5, 0.5], ["Mg", "1a", 0, 0, 0], ["C", "1b", 0, 0, 0.5], ["Bi", "1c", 0.5, 0.5, 0]]}}, "notes_on_the_results": {"notes": ["The formation energy is relative to double hcp La, hcp Mg, graphite and rhombohedral Bi.", "No lower state came from starting with parallel spins."], "on_the_method": {"known_error": "On compounds with a large volume per atom in our tests, it missed measured formation enthalpies by 0.06 eV per atom and volumes by 1.7% on average. Its competing phases and elements may have used any of our builds. Put on one zero, their energies agreed within 0.13 meV per atom in nine of ten, but about one magnetic run in fifty ended in another state."}}, "run_times": {"relaxation_and_ground_state": ["The learned potential PET-MAD, first guess at the structure, which DFT may not use (5 atoms): 14 s on 4 vCPUs (Intel Xeon).", "Our DFT code, r²SCAN+rVV10 single point, 5 runs (5 atoms): from 6 s (250 k-points, light settings) to 13 s (250 k-points, spin-polarised, light settings) on 4 vCPUs (Intel Xeon), summing to 55 s.", "Our DFT code, r²SCAN+rVV10 relaxation (5 atoms, 300 k-points, 4 steps): 13 s on 4 vCPUs (Intel Xeon).", "Our DFT code, r²SCAN+rVV10 single point with band energies (5 atoms, 360 k-points, bands at 165 k-points): 14 s on 4 vCPUs (AMD EPYC).", "Our DFT code, r²SCAN+rVV10 single point with density of states (5 atoms, 224 k-points, 1,792-point k-mesh for the density of states): 13 s on 4 vCPUs (AMD EPYC).", "Our DFT code, r²SCAN+rVV10+SOC single point with density of states (5 atoms, 224 k-points, 1,792-point k-mesh for the density of states): 20 s on 16 vCPUs (AMD EPYC).", "Together these used 13 vCPU-minutes."]}}